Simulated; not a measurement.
{"formula": "ScFe4Al8", "space_group": "I4/mmm", "property": "electric field gradients and quadrupole couplings", "method": {"name": "r²SCAN", "program": "dft", "known_error": "In our tests on 74 crystals, none a known magnet or with a U, 83 quadrupole couplings lay typically 10% from the measured ones, but small ones can be far off, and in four salts with nearly degenerate d orbitals Fe's Mössbauer splittings were mostly 1.6 to 3 times too large."}, "notes": ["The gradients are for atoms at rest. Vzz is the tensor's principal value of largest size. A coupling is the size of eQVzz/h, for the isotope's tabulated quadrupole moment Q (Stone, IAEA, INDC(NDS)-0833, 2021). A site's number counts its element's sites in the structure's order.", "The gradients are those of the magnetic state, whose order, uneven filling of the orbitals or slight distortion can give a site a gradient or an asymmetry that the structure's symmetry forbids. Where it makes a site's atoms differ, the largest is given. An NQR line leaves out the hyperfine field of that order, which would split it.", "The remaining notes are on the crystal's structure and ground state.", "r²SCAN can give a metal moments that are too large, or that the real one lacks, and can choose the wrong order."], "caution": "Some of these results are doubtful; see the notes after them.", "values": {"sites": {"Sc": {"Vzz_1e21_V_per_m2": 1.1, "asymmetry": 0.0, "isotope": "45Sc", "quadrupole_coupling_size_MHz": 5.85, "highest_NQR_line_MHz": 1.25}, "Fe": {"Vzz_1e21_V_per_m2": -2.49, "asymmetry": 0.1}, "Al1": {"Vzz_1e21_V_per_m2": -2.47, "asymmetry": 0.25, "Vzz_axis": "at right angles to c", "isotope": "27Al", "quadrupole_coupling_size_MHz": 8.74, "highest_NQR_line_MHz": 2.59}, "Al2": {"Vzz_1e21_V_per_m2": -3.02, "asymmetry": 0.99, "isotope": "27Al", "quadrupole_coupling_size_MHz": 10.7, "highest_NQR_line_MHz": 2.83}}}, "structure": {"cell": {"a": 8.609, "c": 4.97}, "sites": [["Sc", "2a", 0, 0, 0], ["Fe", "8f", 0.25, 0.25, 0.25], ["Al", "8i", 0.3374, 0, 0], ["Al", "8j", 0.2815, 0.5, 0]], "relaxed_in": "r²SCAN", "starting_structure": "a calculated one from the Materials Project"}, "ground_state": {"method": "r²SCAN", "program": "dft", "energy_above_hull_meV_per_atom": 0, "magnetic_order": "ferromagnetic"}, "notes_on_the_results": {"notes": ["By Löwdin's projections, Al1's p orbital along the axis of Vzz holds 0.88 electrons, and the two across it 0.73 each on average; Al2's p orbital along the axis of Vzz holds 0.90 electrons, and the two across it 0.76 each on average. These counts move charge from anions to cations, so they compare only between sites with like neighbours, and to about 0.03 electron. So small an imbalance says little about the gradient.", "At Sc and Fe, a coarser mesh of k-points may change the gradient by up to a quarter, or by 0.04 × 10²¹ V/m² where it is small.", "Where the asymmetry is near 1, Vzz's sign and axis say little."]}, "run_times": {"this_property": ["r²SCAN single point with electric field gradients, 2 runs (13 atoms, spin-polarised): 8 s (500 k-points) and 15 s (1,215 k-points) on 16 vCPUs (AMD EPYC).", "r²SCAN single point (13 atoms, 640 k-points, spin-polarised): 11 s on 16 vCPUs (AMD EPYC).", "Together these used 9.1 vCPU-minutes."]}}